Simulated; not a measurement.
{"formula": "SiC", "space_group": "F-43m", "property": "point defect", "of": {"defect": "F on C's site"}, "method": {"name": "r²SCAN supercell at one k-point, searched from several starting structures in PBEsol, corrected for its size, and set against HSE06's band edges, with the energies of the states that are stable or nearly so from a larger supercell of 144 atoms", "program": "VASP 6.6.1, with our DFT code for the band edges and the permittivity, and pydefect 0.10.1 for the correction", "known_error": "This sort of defect wasn't checked systematically, but donors' levels deeper than 0.1 eV were 0.4 eV from measured ones on average, and anion vacancies' 0.6 eV; formation energies were 0.5 eV off for Schottky and Frenkel pairs, nearly all in halides, and a like calculation of neutral oxygen vacancies was 0.8 eV off; those tests had no larger supercell."}, "notes": ["Charges from +3 to +1 were calculated, in a supercell of 72 atoms whose images lie 9.7 Å apart. There, at one mean-value k-point, away from Γ, VASP relaxed nine defect structures with PBEsol, and then, with r²SCAN, the best at each charge that the defect held. A relaxation stops, often at its first step in the second functional, once it is predicted to gain under 4 meV more in the first or 8 meV in the second, and that gain is counted. One that runs out of steps may have up to 50 meV left. The size correction (after Kumagai and Oba) uses a static permittivity of 9.8.", "F₂ is taken as no richer than at 1000 K and 1 bar, and all else is at 0 K.", "The remaining notes are on the crystal's structure and ground state.", "The gap in r²SCAN is typically 20 to 30% too narrow, by our tests."], "caution": "Some of these results are doubtful; see the notes after them.", "structure": {"cell": {"a": 4.356}, "sites": [["Si", "4a", 0, 0, 0], ["C", "4c", 0.25, 0.25, 0.25]], "relaxed_in": "r²SCAN", "starting_structure": "a measured one from the Crystallography Open Database"}, "values": {"host_band_gap_eV": 2.23, "stable_charges": [3, 2, 1, 0], "further_charges_may_be_stable": true, "transition_levels": [{"charges": "+3/+2", "above_valence_band_eV": 1.15, "below_conduction_band_eV": 1.08}, {"charges": "+2/+1", "above_valence_band_eV": 1.63, "below_conduction_band_eV": 0.6}, {"charges": "+1/0", "above_valence_band_eV": 2.19, "below_conduction_band_eV": 0.04, "kind": "shallow donor"}], "formation_energy_with_fermi_level_at_valence_band_top_eV": {"+3": 0.48, "+2": 1.64, "+1": 3.27, "0": 5.46}, "formation_energy_with_fermi_level_in_mid_gap_eV": 3.83, "growth_for_these_energies": {"favours_the_defect": "most", "chemical_potentials_from_elements_at_0_K_eV": {"F": -4.23, "C": -0.6}, "in_equilibrium_with": ["elemental Si", "solid SiF₄ from the Materials Project"]}, "unpaired_electrons": {"+3": 0, "+2": 1, "+1": 0}, "capture_of_a_carrier": {"charge_before": 2, "captures": "hole", "zero_phonon_line_eV": 1.15, "relaxation_energy_eV": 0.15, "mean_phonon_energy_meV": null, "huang_rhys_factor": null, "classical_barrier_to_nonradiative_capture_eV": null, "emission_peak_if_radiative_eV": 1.0, "emission_width_at_300_K_eV": 0.21}}, "ground_state": {"method": "r²SCAN", "program": "our DFT code", "energy_above_hull_meV_per_atom": 0, "magnetic_order": "none"}, "notes_on_the_results": {"notes": ["Aligned by the mean electrostatic potential, HSE06's valence-band top lies 0.50 eV below r²SCAN's, and its conduction-band bottom 0.01 eV above r²SCAN's, whose gap is 1.72 eV with the supercell's settings. Unless it is said below, a deep level stays put while those edges move, so its depth changes by that edge's shift.", "With r²SCAN, VASP also relaxed the states that are stable or nearly so in a larger supercell, of 144 atoms whose images lie 12.7 Å apart, and corrected them likewise. That changed their energies by −0.08 eV at +3, +0.03 eV at +2 and +0.10 eV at +1. The results include those changes, while the structures, the relaxation that follows a capture and any other state's energy are the first cell's. Counting from the valence-band top, the first cell alone gave (+3/+2) at 1.04 eV; (+2/+1) at 1.56 eV; (+1/0) shallow, about 0.042 eV from the conduction-band bottom by a hydrogen-like model. A still larger cell might move (+3/+2) by up to as much again, either way.", "The level (+1/0) is shallow: no supercell had that charge, and a hydrogen-like model with a calculated band mass of 0.29 free-electron masses binds it by roughly 0.042 eV.", "At a charge of +3, it has 4 Si at 2.12 to 2.27 Å, where C had 4 Si at 1.89 Å. At a charge of +2, with one unpaired electron and 45% of the atoms' spin on three Si, it has 4 Si at 2.01 to 2.35 Å, where C had 4 Si at 1.89 Å. At a charge of +1, it has 4 Si at 2.04 to 2.40 Å, where C had 4 Si at 1.89 Å.", "At a charge of +2 the defect can capture a hole from the valence-band top, which frees 1.15 eV. The atoms then move, by 0.9 amu^½ Å in mass-weighted distance, and give 0.15 eV to phonons, so the emission peaks at 1.00 eV. Of that relaxation, 0.10 eV is the correction for the cell's size, mostly for the ions' polarisation beyond it. The motion and its forces are only those within the cell. They relax too little within the cell for the phonons' energy to be told from noise, but by a classical estimate the band is 0.21 eV wide at half its height at 300 K. As it came, that energy is 93 meV, for a Huang–Rhys factor of 1.7, which is only for information. The two states' parabolas cross 1.6 eV up, which is the classical barrier to capture without light. Any error in HSE06's gap passes into these energies. With so little relaxation the barrier can't be told from noise either. In our tests in GaN, this method's emission peaks were 0.15 to 0.9 eV too low.", "No run was made at a charge of 0, so a deeper state there isn't ruled out. No run was made at a negative charge, since the search stops where PBEsol shows no level of the defect's own for more electrons, so such a state isn't ruled out.", "The size correction reaches 1.8 eV in the first supercell, so the energy at a charge of +3 is less sure. Only the nearest neighbours are listed, so longer bonds may be left out.", "The functionals r²SCAN, HSE06 and DD-RSH-CAM agree that this defect can turn positive (a donor level), and that it is stable at a charge of +3, +2, +1 and 0. A level counts here however deep it is, and needn't dope the crystal. Further charges may be stable in each. Of the levels that can be compared, (+2/+1) differs most: r²SCAN, HSE06 and DD-RSH-CAM put it 73%, 70% and 65% of the way up their gaps, and differ by 8% of the gap. These results aren't independent: each hybrid starts from r²SCAN's structures and spins and tries no other charge, and r²SCAN takes HSE06's band edges.", "Across a series of dopants on C's site in this crystal, r²SCAN, HSE06 and DD-RSH-CAM only partly agree on the trend of the levels that all three give as values. Among 7 dopants, 14 pairs of those levels have the same charges and lie at least 5% of the gap apart in some functional, and all three put 10 of these pairs in the same order. That leaves out any level that one of them doesn't settle, on which they may agree less. On whether a dopant can turn positive, negative, both or neither anywhere in the gap, they agree for 7 of the 7 whose stable charges all three give."]}, "run_times": {"this_property": ["Our DFT code, r²SCAN single point (2 atoms, 432 k-points): 3 s on 4 vCPUs (AMD EPYC).", "Our DFT code, HSE06 single point with band energies (2 atoms, 432 k-points, bands at 1 k-point): 4 s on 16 vCPUs (AMD EPYC).", "Our DFT code, r²SCAN single point with band energies (2 atoms, 10×10×10 k-mesh, bands at 4 k-points): 3 s on 4 vCPUs (AMD EPYC).", "Our DFT code, r²SCAN DFPT Γ-point phonons, permittivity and Born charges with their ground state (2 atoms, 432 k-points, further k-points of its own for the field's response): 5 s on 4 vCPUs (AMD EPYC).", "pydefect, finite-size charge corrections, 17 runs: 2 to 4 s each on 4 vCPUs, summing to 44 s.", "Its runs, timed or not, include those on the perfect crystal, and any on an element, but not those behind its hull of competing phases."]}}